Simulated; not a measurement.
{"series": "A free film of rock salt (Fm-3m) MgO with (100) faces, 8 layers of cations thick, in a 2×2 cell, at its crystal's own lattice, with n × (NH3 taken up) on each face of the cell", "what_changes": "the number n", "about": "These values are gathered from the members' own records, and the series may have further members that aren't given here. A pair of members is compared in the methods that have both. The methods disagree on it if two put it in opposite orders, each by more than any stated margin, and it's otherwise too close to tell if one is within that margin. Signs are counted likewise. A percentage is null where the mean size is within the margin. Agreement between methods doesn't show that they're right.", "quantities": [{"quantity": "the mean surface energy of its two faces, against free NH3 at 0 K, in J/m²", "methods_and_checks": ["Single points, in VASP unless another code is named, on r²SCAN+rVV10 structures that the learned potential PET-MAD searched, at 0 K with static nuclei. One-shot HSE06 is HSE06's energy and levels on r²SCAN+rVV10's orbitals, without self-consistency. r²SCAN+rVV10's adsorption energies of water, with no vibrations, against 10 heats measured on oxides' powders: 39% off on average (our mark is 25%), and 10 are too large in size; the changes between them are 59% off (mark 50%), and 26 of 33 go the right way. This missed our marks. r²SCAN+rVV10's adsorption energies of water and ammonia, with no vibrations, against 6 from thermal desorption off single faces of TiO2 and MgO: 24% off on average (our mark is 25%), and 5 are too large in size; the changes between them are 40% off (mark 50%), and 6 of 6 go the right way. This met our marks. r²SCAN+rVV10's surface energies with water, against 7 measured on powders: 62% off on average (our mark is 25%), and 0 are too large in size; the changes between them are 92% off (mark 50%), and 13 of 17 go the right way. This missed our marks. A search with twice the effort, from another seed, found a lower form, by over 0.02 J/m², in 3 of 34 films with an ending or moved ions that keep their phase. The largest gain was 0.09 J/m², or 8% of their mean surface energy. The records give the forms so found, but a film with no such start may have missed as much."], "members": [{"member": "n = 1", "r²SCAN+rVV10": 1.006, "r²SCAN": 0.87, "PBEsol": 0.779, "LDA": 0.876, "one-shot HSE06": 0.81}, {"member": "n = 2", "r²SCAN+rVV10": 0.728, "r²SCAN": 0.662, "PBEsol": 0.574, "LDA": 0.515, "one-shot HSE06": 0.685}], "agreement": {"margin": 0.02, "all methods": {"on_each_member's_sign": {"agree": 2, "disagree": 0}, "on_each_pair's_order": {"agree": 1, "disagree": 0}}, "r²SCAN against r²SCAN+rVV10": {"on_each_member's_sign": {"agree": 2, "disagree": 0}, "on_each_pair's_order": {"agree": 1, "disagree": 0}, "mean_difference": -0.101, "mean_absolute_difference_as_percent_of_the_mean_size": 11.6, "mean_absolute_difference_in_changes_between_members_as_percent_of_their_mean_size": 25.2}, "PBEsol against r²SCAN+rVV10": {"on_each_member's_sign": {"agree": 2, "disagree": 0}, "on_each_pair's_order": {"agree": 1, "disagree": 0}, "mean_difference": -0.191, "mean_absolute_difference_as_percent_of_the_mean_size": 22.0, "mean_absolute_difference_in_changes_between_members_as_percent_of_their_mean_size": 26.3}, "LDA against r²SCAN+rVV10": {"on_each_member's_sign": {"agree": 2, "disagree": 0}, "on_each_pair's_order": {"agree": 1, "disagree": 0}, "mean_difference": -0.171, "mean_absolute_difference_as_percent_of_the_mean_size": 19.8, "mean_absolute_difference_in_changes_between_members_as_percent_of_their_mean_size": 29.9}, "one-shot HSE06 against r²SCAN+rVV10": {"on_each_member's_sign": {"agree": 2, "disagree": 0}, "on_each_pair's_order": {"agree": 1, "disagree": 0}, "mean_difference": -0.119, "mean_absolute_difference_as_percent_of_the_mean_size": 13.8, "mean_absolute_difference_in_changes_between_members_as_percent_of_their_mean_size": 55.0}}}, {"quantity": "the film's energy over the compound's usual crystal, against free NH3 at 0 K, in meV per cation", "methods_and_checks": ["Single points, in VASP unless another code is named, on r²SCAN+rVV10 structures that the learned potential PET-MAD searched, at 0 K with static nuclei. One-shot HSE06 is HSE06's energy and levels on r²SCAN+rVV10's orbitals, without self-consistency. r²SCAN+rVV10's adsorption energies of water, with no vibrations, against 10 heats measured on oxides' powders: 39% off on average (our mark is 25%), and 10 are too large in size; the changes between them are 59% off (mark 50%), and 26 of 33 go the right way. This missed our marks. r²SCAN+rVV10's adsorption energies of water and ammonia, with no vibrations, against 6 from thermal desorption off single faces of TiO2 and MgO: 24% off on average (our mark is 25%), and 5 are too large in size; the changes between them are 40% off (mark 50%), and 6 of 6 go the right way. This met our marks. r²SCAN+rVV10's surface energies with water, against 7 measured on powders: 62% off on average (our mark is 25%), and 0 are too large in size; the changes between them are 92% off (mark 50%), and 13 of 17 go the right way. This missed our marks. A search with twice the effort, from another seed, found a lower form, by over 0.02 J/m², in 3 of 34 films with an ending or moved ions that keep their phase. The largest gain was 0.09 J/m², or 8% of their mean surface energy. The records give the forms so found, but a film with no such start may have missed as much."], "members": [{"member": "n = 1", "r²SCAN+rVV10": 137.6, "r²SCAN": 119.0, "PBEsol": 106.5, "LDA": 119.8, "one-shot HSE06": 110.8}, {"member": "n = 2", "r²SCAN+rVV10": 99.5, "r²SCAN": 90.6, "PBEsol": 78.5, "LDA": 70.4, "one-shot HSE06": 93.6}], "agreement": {"margin": 3.0, "all methods": {"on_each_member's_sign": {"agree": 2, "disagree": 0}, "on_each_pair's_order": {"agree": 1, "disagree": 0}}, "r²SCAN against r²SCAN+rVV10": {"on_each_member's_sign": {"agree": 2, "disagree": 0}, "on_each_pair's_order": {"agree": 1, "disagree": 0}, "mean_difference": -13.8, "mean_absolute_difference_as_percent_of_the_mean_size": 11.6, "mean_absolute_difference_in_changes_between_members_as_percent_of_their_mean_size": 25.5}, "PBEsol against r²SCAN+rVV10": {"on_each_member's_sign": {"agree": 2, "disagree": 0}, "on_each_pair's_order": {"agree": 1, "disagree": 0}, "mean_difference": -26.0, "mean_absolute_difference_as_percent_of_the_mean_size": 22.0, "mean_absolute_difference_in_changes_between_members_as_percent_of_their_mean_size": 26.5}, "LDA against r²SCAN+rVV10": {"on_each_member's_sign": {"agree": 2, "disagree": 0}, "on_each_pair's_order": {"agree": 1, "disagree": 0}, "mean_difference": -23.4, "mean_absolute_difference_as_percent_of_the_mean_size": 19.8, "mean_absolute_difference_in_changes_between_members_as_percent_of_their_mean_size": 29.7}, "one-shot HSE06 against r²SCAN+rVV10": {"on_each_member's_sign": {"agree": 2, "disagree": 0}, "on_each_pair's_order": {"agree": 1, "disagree": 0}, "mean_difference": -16.4, "mean_absolute_difference_as_percent_of_the_mean_size": 13.8, "mean_absolute_difference_in_changes_between_members_as_percent_of_their_mean_size": 54.9}}}, {"quantity": "the film's gap, in eV", "methods_and_checks": ["Single points, in VASP unless another code is named, on r²SCAN+rVV10 structures that the learned potential PET-MAD searched, at 0 K with static nuclei. One-shot HSE06 is HSE06's energy and levels on r²SCAN+rVV10's orbitals, without self-consistency. The crystals' ionisation energies in HSE06, one-shot or self-consistent, against 9 from photoemission on oxides and GaN: 7% off on average (our mark is 10%), and 3 are too large in size; the changes between them are 71% off (mark 50%), and 24 of 27 go the right way. This missed our marks. A search with twice the effort, from another seed, found a lower form, by over 0.02 J/m², in 3 of 34 films with an ending or moved ions that keep their phase. The largest gain was 0.09 J/m², or 8% of their mean surface energy. The records give the forms so found, but a film with no such start may have missed as much. With hydrogen on the faces, the levels depend on which of several nearly tied arrangements is lowest. In 33 of our first 94 watered films with several forms, those within 0.1 eV of each other differed by over 0.5 eV in the vacuum's step, and by up to 1.9 eV, or 30% of an ionisation energy. One-shot gaps are wider than self-consistent ones by 10% in TiO2, 32% in CeO2, and within 5% of them in our other compounds that had both."], "members": [{"member": "n = 1", "r²SCAN+rVV10": 3.2, "one-shot HSE06": 3.96}, {"member": "n = 2", "r²SCAN+rVV10": 2.92, "one-shot HSE06": 3.66}], "agreement": {"margin": 0.05, "one-shot HSE06 against r²SCAN+rVV10": {"on_each_member's_sign": {"agree": 2, "disagree": 0}, "on_each_pair's_order": {"agree": 1, "disagree": 0}, "mean_difference": 0.75, "mean_absolute_difference_as_percent_of_the_mean_size": 24.5, "mean_absolute_difference_in_changes_between_members_as_percent_of_their_mean_size": 7.1}}}, {"quantity": "the crystal's ionisation energy through the film's faces, as their mean, in eV", "methods_and_checks": ["Single points, in VASP unless another code is named, on r²SCAN+rVV10 structures that the learned potential PET-MAD searched, at 0 K with static nuclei. One-shot HSE06 is HSE06's energy and levels on r²SCAN+rVV10's orbitals, without self-consistency. The crystals' ionisation energies in HSE06, one-shot or self-consistent, against 9 from photoemission on oxides and GaN: 7% off on average (our mark is 10%), and 3 are too large in size; the changes between them are 71% off (mark 50%), and 24 of 27 go the right way. This missed our marks. A search with twice the effort, from another seed, found a lower form, by over 0.02 J/m², in 3 of 34 films with an ending or moved ions that keep their phase. The largest gain was 0.09 J/m², or 8% of their mean surface energy. The records give the forms so found, but a film with no such start may have missed as much. With hydrogen on the faces, the levels depend on which of several nearly tied arrangements is lowest. In 33 of our first 94 watered films with several forms, those within 0.1 eV of each other differed by over 0.5 eV in the vacuum's step, and by up to 1.9 eV, or 30% of an ionisation energy. One-shot gaps are wider than self-consistent ones by 10% in TiO2, 32% in CeO2, and within 5% of them in our other compounds that had both."], "members": [{"member": "n = 1", "r²SCAN+rVV10": 3.96, "one-shot HSE06": 4.74}, {"member": "n = 2", "r²SCAN+rVV10": 3.55, "one-shot HSE06": 4.34}], "agreement": {"margin": 0.05, "one-shot HSE06 against r²SCAN+rVV10": {"on_each_member's_sign": {"agree": 2, "disagree": 0}, "on_each_pair's_order": {"agree": 1, "disagree": 0}, "mean_difference": 0.785, "mean_absolute_difference_as_percent_of_the_mean_size": 20.9, "mean_absolute_difference_in_changes_between_members_as_percent_of_their_mean_size": 2.4}}}, {"quantity": "the energy of the change from the bare film, against free NH3 at 0 K, in eV for each (NH3 taken up)", "methods_and_checks": ["Single points, in VASP unless another code is named, on r²SCAN+rVV10 structures that the learned potential PET-MAD searched, at 0 K with static nuclei. One-shot HSE06 is HSE06's energy and levels on r²SCAN+rVV10's orbitals, without self-consistency. r²SCAN+rVV10's adsorption energies of water, with no vibrations, against 10 heats measured on oxides' powders: 39% off on average (our mark is 25%), and 10 are too large in size; the changes between them are 59% off (mark 50%), and 26 of 33 go the right way. This missed our marks. r²SCAN+rVV10's adsorption energies of water and ammonia, with no vibrations, against 6 from thermal desorption off single faces of TiO2 and MgO: 24% off on average (our mark is 25%), and 5 are too large in size; the changes between them are 40% off (mark 50%), and 6 of 6 go the right way. This met our marks. r²SCAN+rVV10's surface energies with water, against 7 measured on powders: 62% off on average (our mark is 25%), and 0 are too large in size; the changes between them are 92% off (mark 50%), and 13 of 17 go the right way. This missed our marks. A search with twice the effort, from another seed, found a lower form, by over 0.02 J/m², in 3 of 34 films with an ending or moved ions that keep their phase. The largest gain was 0.09 J/m², or 8% of their mean surface energy. The records give the forms so found, but a film with no such start may have missed as much."], "members": [{"member": "n = 1", "r²SCAN+rVV10": -0.608, "r²SCAN": -0.496, "PBEsol": -0.485, "LDA": -0.694, "one-shot HSE06": -0.372}, {"member": "n = 2", "r²SCAN+rVV10": -0.609, "r²SCAN": -0.476, "PBEsol": -0.467, "LDA": -0.743, "one-shot HSE06": -0.323}], "agreement": {"margin": 0.03, "all methods": {"on_each_member's_sign": {"agree": 2, "disagree": 0}, "on_each_pair's_order": {"agree": 0, "disagree": 1}}, "r²SCAN against r²SCAN+rVV10": {"on_each_member's_sign": {"agree": 2, "disagree": 0}, "on_each_pair's_order": {"agree": 0, "disagree": 0, "too_close_to_tell": 1}, "mean_difference": 0.122, "mean_absolute_difference_as_percent_of_the_mean_size": 20.1, "mean_absolute_difference_in_changes_between_members_as_percent_of_their_mean_size": null}, "PBEsol against r²SCAN+rVV10": {"on_each_member's_sign": {"agree": 2, "disagree": 0}, "on_each_pair's_order": {"agree": 0, "disagree": 0, "too_close_to_tell": 1}, "mean_difference": 0.132, "mean_absolute_difference_as_percent_of_the_mean_size": 21.8, "mean_absolute_difference_in_changes_between_members_as_percent_of_their_mean_size": null}, "LDA against r²SCAN+rVV10": {"on_each_member's_sign": {"agree": 2, "disagree": 0}, "on_each_pair's_order": {"agree": 0, "disagree": 0, "too_close_to_tell": 1}, "mean_difference": -0.11, "mean_absolute_difference_as_percent_of_the_mean_size": 18.1, "mean_absolute_difference_in_changes_between_members_as_percent_of_their_mean_size": null}, "one-shot HSE06 against r²SCAN+rVV10": {"on_each_member's_sign": {"agree": 2, "disagree": 0}, "on_each_pair's_order": {"agree": 0, "disagree": 0, "too_close_to_tell": 1}, "mean_difference": 0.261, "mean_absolute_difference_as_percent_of_the_mean_size": 42.9, "mean_absolute_difference_in_changes_between_members_as_percent_of_their_mean_size": null}}}, {"quantity": "the mean surface stress, in N/m", "methods_and_checks": ["Single points, in VASP unless another code is named, on r²SCAN+rVV10 structures that the learned potential PET-MAD searched, at 0 K with static nuclei. One-shot HSE06 is HSE06's energy and levels on r²SCAN+rVV10's orbitals, without self-consistency. It hasn't been checked against measurements. A search with twice the effort, from another seed, found a lower form, by over 0.02 J/m², in 3 of 34 films with an ending or moved ions that keep their phase. The largest gain was 0.09 J/m², or 8% of their mean surface energy. The records give the forms so found, but a film with no such start may have missed as much."], "members": [{"member": "n = 1", "r²SCAN+rVV10": 3.05}, {"member": "n = 2", "r²SCAN+rVV10": 2.49}]}]}